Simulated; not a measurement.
{"fragment": "Ti(CH3)Cp", "formula": "TiC6H8", "abbreviations": {"Cp": "cyclopentadienyl, C5H5"}, "face": "C49-TiSi₂(021)", "about": "Part of a network of reactions for the thermal atomic layer deposition of TiSi2 on itself. The slab was cut from the crystal at rev-vdW-DF2's lattice (a = 3.537, b = 13.585, c = 3.572 Å), and is 8.6 Å thick, with its lowest 56% of atoms held and Si outermost. In rev-vdW-DF2 it had the lowest surface energy, by only 0.1%, of 34 endings of 9 low-index faces that aren't polar, each in its smallest cell, at chemical potentials midway between those of the film's equilibria with its two neighbouring solids. In rev-vdW-DF2's tests of this slab with Cl, CO and an adatom, a finer k-mesh than the energies' moved an energy of adsorption by up to 0.010 eV (0.7%), a wider cell (where the site was the same) by 0.01 eV (0.8%), and more held layers by 0.04 eV (3.3%), where the percentages are of those energies' mean size. By rev-vdW-DF2's static energies this ending would take up more Si even at the film's Si-poor limit, so a lone fragment here binds to a face that would probably be partly covered. The solid TiSi2 of a cycle's reactions is the usual form, against which this one's static energy is -0.015 eV an atom in rev-vdW-DF2. The film is taken to be this form of the crystal, though it may grow in another, or be amorphous.", "method": "Plane-wave PAW DFT. rev-vdW-DF2 made the structures and vibrations, from starts that learned potentials proposed, and r²SCAN+rVV10, optB88-vdW and RPBE are single points on those structures. optB88-vdW is close kin to rev-vdW-DF2, so their agreement shows little, and RPBE has no dispersion, so it binds large fragments too weakly. A star marks what is adsorbed. Each fragment is alone in its cell on a clean face, where a film that grows is crowded and rough. Energies are electronic, with no zero-point energy unless they say so. The slab is Ti30Si60, with its lowest 50 atoms held, in a cell of 1.36 nm² by 25 Å, with a dipole correction. Its k-mesh is 2×2 shifted for structures and 3×3 for energies, which are extrapolated from a Gaussian smearing of 0.2 eV. Each energy had a search for lower electronic states. rev-vdW-DF2's also tested for a magnet, and the other methods have spin only where it found one. Free molecules and solids were relaxed in rev-vdW-DF2 too, in cells and meshes of their own, and each method has one cutoff for them and the slab. Atoms count as bonded within 1.22 times the sum of their covalent radii plus 0.1 Å, and hollows of different stacking aren't told apart. Wavenumbers are with the slab held still, so by the reduced mass the stretch of a bond to one of its atoms is too low, by up to about half where that atom is much the lighter.", "search": "The learned potential PET-MAD relaxed 112 starts, which were made by docking it at random sites. It then tried 96 changes to the lowest. Another learned potential relaxed 144 more starts. DFT relaxed 5 of the proposed structures.", "known_errors": ["Against 9 binding energies of H, O and small molecules on Ru, Rh and Ir, derived from measurements, the mean absolute error was 0.33 eV (29% of the mean size) in rev-vdW-DF2, 0.49 (43%) in r²SCAN+rVV10, 0.33 (29%) in optB88-vdW and 0.29 (25%) in RPBE. In rev-vdW-DF2, all of them were too strong. RPBE's error is mostly that of NH₃ and two alkanes, which it binds too weakly or not at all. In rev-vdW-DF2, 7 differences between them of over 0.2 eV (0.61 on average) were 25% off, and 100% had the right sign. So rev-vdW-DF2 missed our pass mark (0.2 eV and 25%, with differences under 50% off and 85% right in sign). Trends between faces are barely tested. No measured case had a halogen, a precursor or a large ligand, or was on Mo or a compound.", "In all 26 whole reactions that were checked against tabulated enthalpies (of metal halides, carbonyls and RuO₄), all four methods put the way from the gaseous precursor to the film too far uphill, by a mean 1.6 to 1.9 eV a molecule (47% to 57% of the mean size). Their spread doesn't show this error, and how it's shared among the steps is unknown.", "A random 75 early fragments were searched again, about three times as hard and from another seed. In rev-vdW-DF2 that found a state over 0.1 eV lower (3% of a mean formation energy) in 6 of them, by at most 0.8 eV. The larger ones among them had had about 50 to 65 starts on PET-MAD, where later ones have 112."], "first_starts_that_became_something_else_on_PET-MAD": {"Ti(Cp)* + CH3*": 21, "TiH(cyclo[CCHCHCHCH])(CH3)*": 6, "Ti(cyclo[CCHCHCHCH])(CH3)* + H*": 1}, "formation_energy_eV": {"reaction": "Ti(solid) + 6 CH4(g) → Ti(CH3)(Cp)* + 8 H2(g)", "rev-vdW-DF2": 3.85, "r²SCAN+rVV10": 4.3, "optB88-vdW": 3.84, "RPBE": 5.68, "range": "1.84 eV, 42% of their mean size (0.46 eV without RPBE)", "signs": "agree"}, "in_rev-vdW-DF2": {"bonded": "Ti to 4 Si and 2 Ti; C to 1 Si", "bonds_to_the_slab_Å": {"Ti1–Si(s)": [2.55, 2.8, 2.88, 2.89], "Ti1–Ti(s)": [2.84, 3.16], "C2–Si(s)": [1.94]}, "own_bonds_Å": {"Ti1–C2": 2.61, "Ti1–C6": 2.38, "Ti1–C8": 2.35, "C6–C8": 1.41, "Ti1–C10": 2.35, "C8–C10": 1.43, "Ti1–C12": 2.42, "C10–C12": 1.42, "Ti1–C14": 2.42, "C6–C14": 1.43, "C12–C14": 1.41}, "bader_charge_e": 0.12, "bader_charges_e": {"Ti1": 1.24, "C2": -0.75, "C6": -0.14, "C8": -0.14, "C10": -0.17, "C12": -0.13, "C14": -0.14}, "work_function_eV": {"clean": 4.95, "with_it": 4.25}, "d_band_centre_of_the_bonded_atoms_when_clean_eV": 1.01, "largest_move_of_a_slab_atom_Å": 0.16, "poses_and_their_eV_above_it_on_the_structures_mesh": [["Ti to 4 Si and 2 Ti; C to 1 Si", 0.0], ["Ti to 4 Si and 2 Ti; C to 1 Si and 1 Ti; H to 1 Ti", 0.02]], "structure_Å": "Ti1 0.00 0.00 0.97; C2 1.22 -2.26 1.43; H3 2.20 -2.77 1.32; H4 1.53 -1.27 1.83; H5 0.62 -2.80 2.17; C6 -1.58 0.14 2.75; H7 -2.53 -0.39 2.71; C8 -0.36 -0.35 3.27; H9 -0.21 -1.34 3.69; C10 0.62 0.67 3.14; H11 1.66 0.61 3.47; C12 -0.01 1.81 2.57; H13 0.46 2.77 2.38; C14 -1.36 1.49 2.32; H15 -2.11 2.15 1.89; Si(s) -0.26 -0.64 -1.83; Ti(s) -0.48 1.91 -1.07; Ti(s) 2.31 -0.47 -1.13; Si(s) -2.18 -0.14 -0.35; Si(s) 0.53 -2.49 -0.37; Si(s) 1.91 1.83 0.04"}, "run_times": ["a search for a fragment's poses with the learned potential PET-MAD (105 atoms): 766 s on 16 vCPUs (AMD EPYC).", "relaxations with a learned potential, and not DFT (105 atoms): 26 s on one shared H100.", "rev-vdW-DF2 relaxation of a slab, 6 runs (90 to 105 atoms): 52 to 993 s each on 16 vCPUs (AMD EPYC, Intel Xeon).", "rev-vdW-DF2 single point on a slab, with a search for lower electronic states, 4 runs (90 to 105 atoms): 31 to 461 s each on 16 vCPUs (AMD EPYC, Intel Xeon).", "r²SCAN+rVV10 single point on a slab, with a search for lower electronic states, 2 runs (90 to 105 atoms): 119 to 236 s each on 16 vCPUs (AMD EPYC).", "optB88-vdW single point on a slab, with a search for lower electronic states, 2 runs (90 to 105 atoms): 33 to 75 s each on 16 vCPUs (AMD EPYC, Intel Xeon).", "RPBE single point on a slab, with a search for lower electronic states, 2 runs (90 to 105 atoms): 44 to 50 s each on 16 vCPUs (AMD EPYC).", "rev-vdW-DF2 force constants of an adsorbate by finite differences in the DFT code, 3 runs (105 atoms): 432 to 908 s each on 16 vCPUs (AMD EPYC, Intel Xeon)."]}